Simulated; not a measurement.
{"material": "amorphous Ge₂₉Sb₁₄Se₅₇", "nominal_atomic_percent": {"Ge": 29.0, "Sb": 14.0, "Se": 57.0}, "how_its_cells_were_made": "A learned potential (a NEP) cooled 6 melts of about 100 atoms (starting temperature 1200 K) at 0.7 K/ps, under 0.3 GPa, and another, PET-MAD, annealed them. VASP, in r²SCAN+rVV10 without spin, then relaxed each glass's atoms and volume at 0 K. The melts were cooled under a load, which was chosen to bring six trial glasses near their measured densities. So fast a quench leaves more disorder than a real glass has, and the composition may really crystallise or unmix.", "cell": "Number 2 of 6. One cell's values scatter about the glass's.", "atoms_in_the_cell": {"Ge": 29, "Sb": 14, "Se": 57}, "structure": {"method": "A learned potential's quench, last relaxed in r²SCAN+rVV10 by our DFT code.", "cubic_cell_side_angstrom": 14.279, "positions_angstrom": {"Ge": [[11.22, 9.05, 3.9], [8.06, 0.44, 6.1], [12.07, 7.8, 5.89], [11.58, 0.55, 8.13], [6.15, 10.79, 11.88], [9.29, 10.31, 12.82], [2.79, 0.77, 0.21], [1.96, 0.58, 11.81], [3.99, 3.52, 13.53], [11.43, 8.6, 0.54], [10.29, 5.72, 8.31], [3.34, 12.31, 1.75], [13.18, 11.19, 10.44], [1.35, 13.79, 9.38], [4.4, 5.8, 5.41], [8.66, 4.42, 11.35], [4.75, 6.37, 1.57], [5.49, 5.62, 9.25], [13.46, 8.92, 11.72], [0.98, 1.44, 7.77], [11.63, 14.27, 11.86], [9.47, 2.05, 3.28], [3.15, 3.01, 9.81], [8.51, 7.93, 6.22], [3.45, 13.9, 5.63], [0.3, 12.33, 6.31], [5.08, 7.22, 7.39], [11.46, 1.92, 0.67], [11.08, 12.48, 0.76]], "Sb": [[7.51, 9.9, 1.98], [2.26, 10.52, 12.37], [4.52, 11.62, 8.56], [1.27, 6.95, 7.22], [10.63, 7.96, 9.73], [1.52, 4.52, 13.09], [4.15, 3.24, 6.21], [7.65, 3.67, 0.23], [4.08, 9.93, 3.98], [11.18, 12.17, 4.85], [11.63, 0.76, 4.31], [7.35, 12.29, 8.39], [12.12, 4.42, 1.68], [1.75, 3.94, 2.77]], "Se": [[0.91, 2.82, 11.18], [14.16, 8.89, 6.11], [6.52, 9.07, 6.81], [10.19, 0.08, 9.99], [5.5, 5.5, 13.69], [7.94, 9.72, 10.82], [7.53, 2.52, 12.14], [7.02, 0.59, 8.19], [3.21, 8.49, 8.09], [9.89, 4.4, 3.13], [9.89, 13.24, 13.1], [1.89, 14.05, 2.3], [11.93, 7.41, 12.84], [5.8, 3.47, 8.27], [4.53, 2.48, 1.28], [4.32, 1.81, 11.83], [5.18, 8.67, 1.22], [13.04, 2.36, 8.24], [0.96, 0.42, 5.55], [7.3, 1.81, 4.31], [5.34, 12.04, 3.07], [3.03, 11.41, 5.97], [4.12, 12.94, 13.91], [3.62, 14.07, 8.26], [13.65, 13.1, 12.03], [9.51, 12.04, 2.41], [1.25, 8.15, 12.62], [1.33, 10.96, 9.9], [9.12, 1.3, 1.03], [7.34, 6.29, 10.65], [4.42, 9.21, 11.81], [12.19, 12.68, 7.46], [8.34, 5.69, 6.91], [1.78, 3.75, 7.04], [10.24, 3.78, 9.68], [12.57, 10.7, 0.29], [9.03, 8.32, 0.45], [13.64, 4.26, 3.8], [10.16, 1.62, 6.49], [12.14, 5.54, 6.79], [9.58, 5.12, 13.44], [8.93, 7.93, 3.89], [12.4, 7.51, 2.37], [3.44, 5.44, 10.43], [0.53, 2.93, 0.68], [12.57, 14.21, 1.56], [5.66, 12.84, 10.81], [7.98, 12.43, 5.67], [10.35, 9.14, 7.31], [2.15, 10.33, 2.29], [13.6, 11.8, 4.02], [7.25, 11.47, 13.93], [2.32, 6.74, 4.8], [11.9, 2.21, 12.64], [2.36, 6.21, 1.46], [5.88, 5.57, 3.52], [13.15, 7.53, 9.7]]}}, "density": {"method": "The volume that VASP's r²SCAN+rVV10 gave after the learned potential's quench.", "known_error": "It was about 4% under the measured density in 32 chalcogenide glasses and films.", "g_per_cm3": 4.74}, "thermal_conductivity": {"method": "Calculated by the harmonic theory of Allen and Feldman, in r²SCAN+rVV10 without spin, by our plane-wave PAW DFT code. That relaxed the cell's atoms again at its volume, to 0.003 eV/Å, and found its force constants by perturbation theory, at 300 eV and Γ. They were interpolated to 4×4×4 wavevectors. The long-ranged forces of the Born charges are left out in this cell, where the filled and empty levels at that k-point, which may be a defect's, lie within 0.5 eV, and the levels there are smeared by 0.05 eV. A mode's diffusivity sums its couplings to the others by the heat flux, and we gave that sum's delta function a Gaussian's standard deviation of 0.39 meV, which is four spacings of the lower half of the modes. The modes have Bose–Einstein statistics, and the structure is frozen at every temperature. Anharmonicity, the long free paths of sound waves, any electrons' heat and a film's interfaces are left out.", "known_error": "It usually reads low, and it failed its check on changes. For about 35 chalcogenide glasses and films at room temperature, it gave a median of about 0.75 of the measured value, and 0.6 to 1.15 for eight in ten. Most bulk selenides read about 0.7, as did Ge₂Sb₂Te₅, the best-measured film, while one laboratory's films and two Te-rich glasses mostly read high. It followed the changes among bulk Ge–Ga–Se glasses, but among like tellurides it did worse than assuming none. Other temperatures are unchecked, and many such glasses soften or crystallise below 600 K.", "at_300_k_w_per_m_k": 0.167, "along_x_y_and_z_at_300_k_w_per_m_k": [0.165, 0.142, 0.194], "by_temperature_w_per_m_k": {"100 K": 0.151, "150 K": 0.16, "200 K": 0.164, "250 K": 0.166, "300 K": 0.167, "400 K": 0.168, "500 K": 0.169, "600 K": 0.169}}, "run_times": ["r²SCAN+rVV10 relaxation, perturbation theory and Allen–Feldman sums in our DFT code (100 atoms): 888 s on 16 vCPUs (AMD EPYC)."]}